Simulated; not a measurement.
{"material": "amorphous Ti₀.₆Be₀.₄O₁.₆ on monolayer WS₂", "family": "amorphous insulators on monolayer channels", "design": {"channel": "WS2", "host": "Ti", "guest": "Be", "share": 0.4, "nitrogen": 0}, "what": "one periodic stack of amorphous Ti₀.₆Be₀.₄O₁.₆ and monolayer WS₂, with two interfaces", "formula": "Be20Ti30W12H8O84S24", "method": "A stack is periodic, with one perfect trigonal prismatic sheet of 12 formula units between the two faces of a film of the insulator. The film was melted and quenched alone by the learned potential PET-MAD, with every mass set to 25 u, and four hydrogens on each face, which extra anions balance (two H₂O in an oxide). Restraints kept it within 21 Å, the anions apart, and each hydrogen on an anion near its face. That potential, with D3's dispersion, laid the sheet on the film and set the stack's height. Then r²SCAN+rVV10 relaxed its atoms for up to about eight steps at Γ, and r²SCAN at one other k-point lined up the sheet and the film's middle by the potentials at their atoms. The insulator's edges are medians over 6 cells of the glass alone, which PET-MAD quenched and r²SCAN relaxed. They are from PBE0 with 1/ε∞ of exact exchange, in one snapshot of PET-MAD's zero-point and 300 K vibrations. The sheet is cut from the 2H crystal, as r²SCAN+rVV10 relaxes that. Its edges are the free sheet's in HSE06, each moved as spin–orbit coupling moves r²SCAN's. The code is our DFT code, but for the crystal, the spin–orbit shifts and the glass's ε∞, which are VASP's.", "check_against_measurements": {"summary": "This method failed its check, against 20 barriers for holes by photoemission on MoS₂ and WS₂ of one or more layers. A change of insulator was 1.31 eV off (root mean square), where 0.5 was allowed and predicting no change gives 1.28. The values were 1.0 eV off, and the worst, one each of TiO₂ and ZnO, 2.5 eV. Three changes of channel on silica were 0.95 eV off, against 0.57. Six conduction edges by internal photoemission were from 0.4 eV too low to 1.4 eV too high. These figures are from before hydrogen was tethered to the anions in the melt. The channel's gap, which the barrier for electrons subtracts, is unchecked, as are the density, the permittivity and the bonds.", "properties": {}}, "caveats": ["The barriers rest on the dipoles of the film's faces, which the potential and the assumed amount of hydrogen set, and the standard errors leave that out. The potential feels no long-range field, and nothing keeps a film unpolarised. So a stack's barriers are for the film's middle, between faces whose own can differ by 2 eV. An insulator that is grown on a sheet may meet it quite differently, and its screening of the sheet's gap isn't included.", "A stack has a gap if r²SCAN gives it over 0.3 eV at its one k-point. The others are averaged in, and the mean is unsound if they are the majority.", "By our own rule, a cell is partly crystallised if its cations' strongest Bragg peak is over half a perfect crystal's. Glassy ones have 0.15 to 0.4 of it, and some lie between.", "The hybrid's gaps of these glasses can miss those of real films by about 2 eV either way. Silica's is 9.9 eV against a measured 8.9 (Afanas'ev and Stesmans, 2000).", "The quick quench leaves defects in some films, such as molecules of water, or silicon with under four anions."], "this_stack": {"electron_barrier_ev": 0.368, "hole_barrier_ev": 2.593, "r2scan_gap_at_one_k_point_ev": 1.656}, "mean_of_all_stacks": {"electron_barrier_ev": 0.59, "hole_barrier_ev": 2.372, "percent_with_a_gap": 100.0}, "partly_crystallised": false, "strongest_bragg_peak_of_the_cations": 0.242, "closest_pair_across_without_hydrogen": {"atoms": "S–O", "angstrom": 2.84}, "hydrogens_on_no_anion": 0, "oxygens_with_two_or_more_hydrogens": 1, "quench_ps": 14.7, "structure_from_learned_potential": {"lattice_angstrom": [[10.97, 0.0, 0.0], [-5.485, 9.5, 0.0], [0.0, 0.0, 22.969]], "sites_fractional": [["W", 0.1932, 0.6749, 0.0635], ["S", 0.8598, 0.3424, 0.9958], ["S", 0.8613, 0.3434, 0.1318], ["W", 0.3602, 0.0091, 0.0639], ["S", 0.0266, 0.6757, 0.9957], ["S", 0.0277, 0.6752, 0.1314], ["W", 0.1933, 0.1751, 0.0632], ["S", 0.8608, 0.8421, 0.9961], ["S", 0.8608, 0.8418, 0.1324], ["W", 0.3606, 0.5099, 0.0626], ["S", 0.0264, 0.1748, 0.9956], ["S", 0.0277, 0.1763, 0.1311], ["W", 0.5274, 0.8421, 0.0644], ["S", 0.1931, 0.5089, 0.9949], ["S", 0.194, 0.5082, 0.1311], ["W", 0.528, 0.3425, 0.0628], ["S", 0.1933, 0.0083, 0.9957], ["S", 0.194, 0.0106, 0.132], ["W", 0.6935, 0.6755, 0.064], ["S", 0.3604, 0.3422, 0.9948], ["S", 0.3615, 0.3436, 0.1292], ["W", 0.8608, 0.0084, 0.0645], ["S", 0.5281, 0.677, 0.9954], ["S", 0.5257, 0.6744, 0.1318], ["W", 0.6937, 0.1759, 0.0644], ["S", 0.3604, 0.8422, 0.9962], ["S", 0.3599, 0.8421, 0.1319], ["W", 0.8602, 0.5092, 0.0637], ["S", 0.5275, 0.1748, 0.9955], ["S", 0.5268, 0.177, 0.1316], ["W", 0.0274, 0.8421, 0.0641], ["S", 0.6938, 0.5098, 0.9957], ["S", 0.6931, 0.5084, 0.1318], ["W", 0.0269, 0.3422, 0.0634], ["S", 0.6959, 0.0099, 0.9976], ["S", 0.6937, 0.0092, 0.1326], ["O", 0.441, 0.7603, 0.4377], ["O", 0.8562, 0.1861, 0.4551], ["Ti", 0.5038, 0.7524, 0.3641], ["O", 0.4565, 0.1348, 0.3285], ["Ti", 0.9511, 0.8389, 0.7349], ["Ti", 0.147, 0.9083, 0.4583], ["Ti", 0.2617, 0.7008, 0.8248], ["O", 0.3529, 0.125, 0.7715], ["O", 0.0848, 0.5989, 0.6632], ["Be", 0.5597, 0.3024, 0.3002], ["Ti", 0.0128, 0.8077, 0.5816], ["Be", 0.1523, 0.3761, 0.7157], ["O", 0.9364, 0.7237, 0.6696], ["O", 0.0501, 0.3646, 0.5802], ["Be", 0.5254, 0.5318, 0.7144], ["O", 0.8057, 0.6487, 0.359], ["Ti", 0.8694, 0.9824, 0.6397], ["Be", 0.5245, 0.6972, 0.8036], ["O", 0.2259, 0.8927, 0.293], ["O", 0.6095, 0.8747, 0.786], ["Be", 0.5462, 0.8658, 0.4924], ["O", 0.7485, 0.5835, 0.4837], ["O", 0.1483, 0.5593, 0.4152], ["Ti", 0.8427, 0.3445, 0.4491], ["O", 0.6162, 0.421, 0.6167], ["O", 0.5575, 0.9269, 0.8859], ["Ti", 0.7422, 0.7624, 0.5131], ["O", 0.5917, 0.0215, 0.6951], ["Ti", 0.2263, 0.9306, 0.7951], ["Be", 0.5012, 0.3011, 0.6643], ["O", 0.9805, 0.077, 0.3893], ["Be", 0.7706, 0.954, 0.7794], ["O", 0.8142, 0.8906, 0.7288], ["O", 0.2647, 0.3104, 0.3956], ["O", 0.6246, 0.6434, 0.826], ["O", 0.8619, 0.4336, 0.3807], ["O", 0.7039, 0.9012, 0.4957], ["O", 0.0085, 0.3609, 0.7382], ["Ti", 0.2019, 0.1342, 0.7112], ["Be", 0.3791, 0.9706, 0.3192], ["O", 0.1533, 0.8169, 0.8588], ["O", 0.1282, 0.2354, 0.7427], ["Be", 0.5444, 0.9648, 0.8162], ["O", 0.533, 0.9995, 0.4697], ["O", 0.1369, 0.7989, 0.7388], ["O", 0.1783, 0.2233, 0.6388], ["O", 0.3539, 0.1416, 0.6585], ["O", 0.6248, 0.1296, 0.8108], ["O", 0.7074, 0.8668, 0.3412], ["O", 0.4508, 0.206, 0.5463], ["Ti", 0.3717, 0.2076, 0.378], ["O", 0.2577, 0.4724, 0.6713], ["O", 0.5887, 0.6547, 0.4075], ["Be", 0.1033, 0.7489, 0.6745], ["O", 0.8443, 0.3831, 0.6418], ["Ti", 0.5505, 0.2201, 0.7759], ["O", 0.3936, 0.7561, 0.6642], ["O", 0.6816, 0.5721, 0.7189], ["O", 0.602, 0.3762, 0.8163], ["O", 0.449, 0.8961, 0.3531], ["O", 0.2629, 0.8357, 0.4518], ["O", 0.1735, 0.6457, 0.5526], ["Ti", 0.894, 0.8636, 0.3655], ["O", 0.8415, 0.5744, 0.876], ["O", 0.3027, 0.095, 0.4396], ["Ti", 0.7854, 0.52, 0.6661], ["O", 0.0764, 0.5859, 0.2994], ["Be", 0.1139, 0.7386, 0.2802], ["O", 0.0804, 0.8877, 0.3839], ["O", 0.1486, 0.9887, 0.5413], ["Ti", 0.723, 0.5673, 0.8055], ["O", 0.973, 0.9168, 0.2973], ["O", 0.3979, 0.6737, 0.8508], ["O", 0.9115, 0.737, 0.8012], ["O", 0.4438, 0.2968, 0.2533], ["O", 0.4253, 0.3822, 0.6901], ["O", 0.6794, 0.8698, 0.6344], ["O", 0.207, 0.2936, 0.2298], ["Be", 0.3366, 0.6139, 0.7037], ["O", 0.1121, 0.1983, 0.4918], ["Ti", 0.0306, 0.5317, 0.7464], ["Ti", 0.0006, 0.4954, 0.5924], ["O", 0.8892, 0.5968, 0.5848], ["O", 0.9297, 0.4706, 0.5075], ["Be", 0.4187, 0.9001, 0.4226], ["O", 0.2413, 0.6181, 0.7549], ["Be", 0.1175, 0.2112, 0.3581], ["Be", 0.8852, 0.5892, 0.5126], ["Ti", 0.2944, 0.3511, 0.4717], ["Ti", 0.6448, 0.5326, 0.4116], ["O", 0.6648, 0.284, 0.4717], ["Ti", 0.3292, 0.7867, 0.5947], ["Ti", 0.3106, 0.0583, 0.5883], ["O", 0.0557, 0.5753, 0.8264], ["O", 0.8569, 0.8291, 0.5786], ["O", 0.3786, 0.8924, 0.801], ["Ti", 0.5742, 0.8493, 0.6972], ["Ti", 0.569, 0.1366, 0.5225], ["O", 0.8628, 0.1094, 0.7956], ["Be", 0.2828, 0.2383, 0.2645], ["O", 0.5444, 0.3791, 0.3614], ["Ti", 0.7248, 0.1849, 0.657], ["O", 0.0399, 0.9818, 0.6671], ["Ti", 0.0998, 0.2362, 0.5721], ["O", 0.9273, 0.0805, 0.5691], ["O", 0.0847, 0.3259, 0.3313], ["O", 0.2861, 0.5023, 0.4869], ["O", 0.0161, 0.7481, 0.5053], ["O", 0.2153, 0.139, 0.3203], ["Ti", 0.8639, 0.532, 0.3151], ["Be", 0.316, 0.3824, 0.6432], ["O", 0.3444, 0.3746, 0.5673], ["Be", 0.1347, 0.9641, 0.3172], ["Be", 0.9936, 0.6789, 0.8467], ["Ti", 0.5315, 0.4427, 0.5493], ["Ti", 0.2567, 0.6494, 0.4786], ["O", 0.6168, 0.2728, 0.6989], ["Ti", 0.9191, 0.0639, 0.4653], ["O", 0.7192, 0.3991, 0.2792], ["O", 0.0978, 0.998, 0.7724], ["O", 0.8546, 0.5044, 0.7418], ["O", 0.8964, 0.8763, 0.4562], ["O", 0.4859, 0.6456, 0.7328], ["O", 0.5851, 0.6261, 0.5507], ["O", 0.4198, 0.9783, 0.5752], ["O", 0.4315, 0.7694, 0.5398], ["Ti", 0.1658, 0.5086, 0.3413], ["Be", 0.9583, 0.1978, 0.742], ["O", 0.6897, 0.1509, 0.5818], ["O", 0.4829, 0.3997, 0.4682], ["O", 0.9617, 0.6946, 0.2584], ["O", 0.1869, 0.8514, 0.6222], ["O", 0.3633, 0.6109, 0.3266], ["O", 0.8704, 0.1382, 0.6776], ["H", 0.4814, 0.3752, 0.2268], ["H", 0.7364, 0.9538, 0.3207], ["H", 0.1234, 0.2837, 0.2477], ["H", 0.9394, 0.7706, 0.2592], ["H", 0.4987, 0.8219, 0.8871], ["H", 0.8238, 0.4862, 0.8921], ["H", 0.8017, 0.1444, 0.8097], ["H", 0.5226, 0.965, 0.915]]}, "structure_after_r2scan": {"lattice_angstrom": [[10.97, 0.0, 0.0], [-5.485, 9.5, 0.0], [0.0, 0.0, 22.969]], "sites_fractional": [["W", 0.2085, 0.6838, 0.0649], ["S", 0.8748, 0.3514, 0.9969], ["S", 0.8766, 0.3522, 0.1338], ["W", 0.3754, 0.0186, 0.0656], ["S", 0.042, 0.6845, 0.9968], ["S", 0.0435, 0.6847, 0.133], ["W", 0.2086, 0.1849, 0.0647], ["S", 0.876, 0.851, 0.9967], ["S", 0.8757, 0.8508, 0.1336], ["W", 0.3757, 0.5188, 0.0642], ["S", 0.0418, 0.1843, 0.9963], ["S", 0.0417, 0.1841, 0.1328], ["W", 0.5427, 0.8517, 0.0656], ["S", 0.2082, 0.5178, 0.9961], ["S", 0.2092, 0.5175, 0.1332], ["W", 0.5424, 0.3514, 0.0646], ["S", 0.2091, 0.018, 0.9968], ["S", 0.2087, 0.0191, 0.1338], ["W", 0.7088, 0.6847, 0.0651], ["S", 0.3757, 0.3515, 0.9959], ["S", 0.3762, 0.3528, 0.1314], ["W", 0.8762, 0.0178, 0.0652], ["S", 0.5432, 0.6863, 0.9965], ["S", 0.5417, 0.6841, 0.1334], ["W", 0.7092, 0.1852, 0.0659], ["S", 0.375, 0.8516, 0.9976], ["S", 0.3749, 0.8509, 0.1337], ["W", 0.8755, 0.5183, 0.0653], ["S", 0.5425, 0.1838, 0.9968], ["S", 0.5422, 0.1854, 0.1338], ["W", 0.0427, 0.8515, 0.0651], ["S", 0.7084, 0.5181, 0.9971], ["S", 0.7082, 0.5179, 0.1336], ["W", 0.0422, 0.3512, 0.0648], ["S", 0.7108, 0.0196, 0.9982], ["S", 0.7098, 0.0182, 0.1341], ["O", 0.4376, 0.7615, 0.4385], ["O", 0.8516, 0.1862, 0.4546], ["Ti", 0.5011, 0.7539, 0.3652], ["O", 0.4532, 0.1351, 0.3322], ["Ti", 0.9543, 0.8379, 0.7342], ["Ti", 0.1402, 0.9059, 0.4584], ["Ti", 0.2597, 0.6961, 0.8227], ["O", 0.3579, 0.1249, 0.7746], ["O", 0.0773, 0.5932, 0.6625], ["Be", 0.5556, 0.3017, 0.3022], ["Ti", 0.0044, 0.8051, 0.5818], ["Be", 0.1449, 0.3717, 0.7128], ["O", 0.9318, 0.7195, 0.6697], ["O", 0.0472, 0.3611, 0.5812], ["Be", 0.5182, 0.5246, 0.7137], ["O", 0.7999, 0.6482, 0.3585], ["Ti", 0.8562, 0.9661, 0.64], ["Be", 0.5204, 0.691, 0.8013], ["O", 0.2224, 0.8939, 0.2942], ["O", 0.6068, 0.8703, 0.783], ["Be", 0.5429, 0.8696, 0.4924], ["O", 0.744, 0.5786, 0.4843], ["O", 0.1378, 0.5544, 0.4161], ["Ti", 0.8332, 0.3415, 0.4497], ["O", 0.6125, 0.418, 0.6166], ["O", 0.561, 0.924, 0.8839], ["Ti", 0.7321, 0.759, 0.5091], ["O", 0.5799, 0.0181, 0.6925], ["Ti", 0.2301, 0.9295, 0.7938], ["Be", 0.499, 0.2963, 0.6646], ["O", 0.9761, 0.0752, 0.3899], ["Be", 0.768, 0.9468, 0.7773], ["O", 0.8172, 0.8887, 0.7272], ["O", 0.2579, 0.3071, 0.3985], ["O", 0.6239, 0.6421, 0.8236], ["O", 0.8543, 0.4356, 0.3829], ["O", 0.7009, 0.9045, 0.4932], ["O", 0.0007, 0.3539, 0.7361], ["Ti", 0.2033, 0.1331, 0.7083], ["Be", 0.3758, 0.9717, 0.32], ["O", 0.1558, 0.8169, 0.8568], ["O", 0.1209, 0.2291, 0.736], ["Be", 0.544, 0.9609, 0.815], ["O", 0.5282, 0.0013, 0.4685], ["O", 0.1366, 0.7951, 0.7377], ["O", 0.1881, 0.2124, 0.6313], ["O", 0.3553, 0.1321, 0.6613], ["O", 0.6263, 0.1252, 0.8094], ["O", 0.702, 0.8627, 0.3395], ["O", 0.4416, 0.207, 0.5474], ["Ti", 0.3679, 0.2105, 0.3809], ["O", 0.2513, 0.4638, 0.6681], ["O", 0.5963, 0.6647, 0.4143], ["Be", 0.0982, 0.7437, 0.6737], ["O", 0.8383, 0.3777, 0.6402], ["Ti", 0.5533, 0.2197, 0.7767], ["O", 0.3803, 0.7497, 0.6639], ["O", 0.6743, 0.5652, 0.7182], ["O", 0.6058, 0.3759, 0.8174], ["O", 0.4449, 0.8941, 0.3528], ["O", 0.2575, 0.8332, 0.4504], ["O", 0.1697, 0.6425, 0.5516], ["Ti", 0.8909, 0.8667, 0.3653], ["O", 0.8438, 0.5772, 0.876], ["O", 0.2968, 0.0917, 0.4409], ["Ti", 0.7801, 0.5152, 0.666], ["O", 0.0743, 0.5866, 0.3014], ["Be", 0.1104, 0.7391, 0.2815], ["O", 0.0748, 0.8862, 0.3838], ["O", 0.1373, 0.9855, 0.5411], ["Ti", 0.7232, 0.5656, 0.8047], ["O", 0.971, 0.9194, 0.2973], ["O", 0.3952, 0.6683, 0.8478], ["O", 0.9121, 0.737, 0.8003], ["O", 0.4416, 0.2936, 0.2552], ["O", 0.4185, 0.3736, 0.6892], ["O", 0.6662, 0.8567, 0.6362], ["O", 0.2122, 0.3037, 0.2333], ["Be", 0.3289, 0.6049, 0.7015], ["O", 0.1048, 0.2006, 0.493], ["Ti", 0.0263, 0.5269, 0.7459], ["Ti", 0.9946, 0.4903, 0.5912], ["O", 0.8843, 0.5941, 0.5845], ["O", 0.9243, 0.4664, 0.5082], ["Be", 0.4142, 0.8989, 0.4223], ["O", 0.2341, 0.607, 0.7534], ["Be", 0.1139, 0.211, 0.3597], ["Be", 0.8815, 0.5869, 0.5131], ["Ti", 0.2916, 0.355, 0.475], ["Ti", 0.6445, 0.5346, 0.4118], ["O", 0.6567, 0.285, 0.4733], ["Ti", 0.3215, 0.7851, 0.5935], ["Ti", 0.2992, 0.0593, 0.5886], ["O", 0.0528, 0.5741, 0.8251], ["O", 0.8467, 0.8238, 0.5772], ["O", 0.3792, 0.8856, 0.7973], ["Ti", 0.5589, 0.8448, 0.697], ["Ti", 0.557, 0.1337, 0.5227], ["O", 0.8613, 0.1023, 0.7933], ["Be", 0.2816, 0.2393, 0.2664], ["O", 0.5394, 0.3822, 0.3617], ["Ti", 0.719, 0.1808, 0.656], ["O", 0.035, 0.9768, 0.6638], ["Ti", 0.0825, 0.2221, 0.5722], ["O", 0.9115, 0.0716, 0.5684], ["O", 0.0796, 0.3252, 0.3332], ["O", 0.2889, 0.5095, 0.4859], ["O", 0.0114, 0.7448, 0.5052], ["O", 0.2122, 0.14, 0.3221], ["Ti", 0.8597, 0.5316, 0.3157], ["Be", 0.3141, 0.3774, 0.6394], ["O", 0.3511, 0.385, 0.5663], ["Be", 0.1325, 0.9659, 0.3179], ["Be", 0.9934, 0.6791, 0.8459], ["Ti", 0.5342, 0.4435, 0.5477], ["Ti", 0.25, 0.6507, 0.4768], ["O", 0.6164, 0.2725, 0.6989], ["Ti", 0.9108, 0.0611, 0.4662], ["O", 0.7157, 0.3965, 0.281], ["O", 0.1034, 0.9984, 0.7691], ["O", 0.8498, 0.5007, 0.7416], ["O", 0.8938, 0.8755, 0.4563], ["O", 0.4778, 0.6378, 0.7311], ["O", 0.5827, 0.6269, 0.5498], ["O", 0.4026, 0.9756, 0.5705], ["O", 0.4334, 0.7761, 0.5414], ["Ti", 0.1631, 0.5076, 0.3424], ["Be", 0.9517, 0.1908, 0.7388], ["O", 0.6781, 0.1446, 0.5809], ["O", 0.4779, 0.3977, 0.4673], ["O", 0.958, 0.6945, 0.2596], ["O", 0.1779, 0.8468, 0.6215], ["O", 0.3621, 0.6075, 0.3298], ["O", 0.8628, 0.1302, 0.6752], ["H", 0.4791, 0.3708, 0.228], ["H", 0.7271, 0.9407, 0.3133], ["H", 0.1252, 0.2896, 0.2494], ["H", 0.9344, 0.7694, 0.2596], ["H", 0.5021, 0.8206, 0.8885], ["H", 0.8253, 0.4898, 0.8934], ["H", 0.8033, 0.1389, 0.8095], ["H", 0.5396, 0.9697, 0.9149]]}, "definitions": "The barrier for holes is the channel's valence edge less the insulator's, and that for electrons is the insulator's conduction edge less the channel's. By our own rule, the glass's valence edge passes over one filled level for every 20 anions, which in oxides usually puts it 0.2 to 0.7 eV under the highest, and with nitrogen can put it further. Its conduction edge passes over up to as many empty levels that are spread over fewer than ten atoms.", "run_times": ["r²SCAN and HSE06 on the channel in our DFT code, 2 runs (3 to 12 atoms): 22 to 28 s each on 16 vCPUs (AMD EPYC, Intel Xeon).", "melt, quench and vibrations of the glass with PET-MAD, 6 runs (117 atoms): 2,431 to 4,009 s each on 4 vCPUs (AMD EPYC).", "r²SCAN relaxation of the glass in our DFT code, 6 runs (117 atoms): 171 to 417 s each on 16 vCPUs (AMD EPYC).", "levels of the glass in our DFT code, once with HSE06 and twice with dielectric-dependent PBE0, 6 runs (117 atoms): 434 to 1,098 s each on 16 vCPUs (AMD EPYC, Intel Xeon).", "melt and quench of the film with PET-MAD, 16 runs (142 atoms): 2,211 to 3,028 s each on 4 vCPUs (AMD EPYC).", "relaxation of the sheet on the film with PET-MAD and D3, 16 runs (178 atoms): 366 to 1,260 s each on 4 vCPUs (AMD EPYC, Intel Xeon).", "r²SCAN+rVV10 relaxation of the stack in our DFT code, 16 runs (178 atoms): 61 to 103 s each on 16 vCPUs (AMD EPYC, Intel Xeon)."]}